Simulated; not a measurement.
{"formula": "Mg30ZnFeO32", "space_group": "P4/mmm", "property": "orbital make-up of the electronic states", "method": {"name": "r²SCAN+U (U = 2.5 eV on Fe), with Löwdin's projections of the states", "program": "our DFT code", "known_error": "In our tests on eleven compounds of Cr to Ni, VASP's U, which acts on other orbitals than our DFT code's, gave the d states 1 to 9 points more of the valence edge, in one made the lowest empty state another band's, and moved the d states' centre up by up to 0.4 eV and the anion's p down by up to 0.6 in the five where those were compared, while another choice of orbitals often changes a share by 10 to 60% of itself."}, "notes": ["Our DFT code projects the states on free atoms' orbitals, made orthogonal by Löwdin's method, and our own script averages over energy, so counts and shares are approximate.", "A shell's centre is the mean energy of the middle 80% of its filled states, over all its element's atoms, and its marks are the means around their 10% and 90% points. Its count includes its share of the bonds, so a formally empty shell has one too.", "What a shell has below the lowest energy that is counted, as in the 2s bands of N, O and F, is left out, so its count can be short.", "In our tests against measurement (in arXiv:1505.05245 and arXiv:2007.11150), r²SCAN put the d states of Zn and Cd 1.6 to 3.2 eV too high.", "Energies are from the valence-band top, and states are counted down to −12 eV, or −17 for Zn 3d. A shell may have gaps between its marks, so its centre is a mean and needn't be a level. Weight in a distant band can pull a mark far out, and the centre too.", "The U lowers the filled states of the shell that it acts on and raises the empty ones, so these figures depend on its size.", "The shares of the highest filled and the lowest empty state are means over any states that are degenerate with them. Those within 0.3 eV can differ, since a flatter band nearby can outweigh that state.", "The rest of the states lies in shells that aren't named, such as most elements' outer s, or in no orbital, as between the atoms. At the lowest empty state it is so large that the named shells are a poor description. Most metals' empty p shells aren't projected on, so their neighbours' counts and shares take in part of that weight.", "The remaining notes are on the crystal's structure and ground state.", "In our tests on oxides, the gap in r²SCAN with a U missed measured ones by 0.5 eV on average, and was about as often too wide as too narrow.", "r²SCAN+U can choose the wrong magnetic order, or give one to a crystal that really has none."], "caution": "The crystal's structure or ground state is in some doubt; see the notes after the results.", "structure": {"cell": {"a": 8.43, "c": 8.41}, "sites": [["Mg", "1a", 0, 0, 0], ["Mg", "1b", 0, 0, 0.5], ["Mg", "2e", 0, 0.5, 0.5], ["Mg", "2f", 0, 0.5, 0], ["Mg", "4j", 0.25, 0.25, 0], ["Mg", "4k", 0.2503, 0.2503, 0.5], ["Mg", "8s", 0.2499, 0, 0.2502], ["Mg", "8t", 0.2488, 0.5, 0.2501], ["Zn", "1c", 0.5, 0.5, 0], ["Fe", "1d", 0.5, 0.5, 0.5], ["O", "2g", 0, 0, 0.2496], ["O", "2h", 0.5, 0.5, 0.2528], ["O", "4i", 0, 0.5, 0.249], ["O", "4l", 0.2498, 0, 0], ["O", "4m", 0.2492, 0, 0.5], ["O", "4n", 0.2478, 0.5, 0], ["O", "4o", 0.2431, 0.5, 0.5], ["O", "8r", 0.2505, 0.2505, 0.2498]], "relaxed_in": "r²SCAN+U (U = 2.5 eV on Fe)", "starting_structure": "a calculated one from the Materials Project"}, "values": {"filled_shells": {"Zn 3d": {"electrons_per_atom": 9.9, "centre_eV": -6.04, "lower_mark_eV": -6.7, "upper_mark_eV": -3.7}, "Fe 3d": {"electrons_per_atom": 6.2, "centre_eV": -3.34, "lower_mark_eV": -6.2, "upper_mark_eV": -0.2}, "O 2p": {"electrons_per_atom": 5.5, "centre_eV": -3.83, "lower_mark_eV": -5.9, "upper_mark_eV": -2.5}}, "shares_within_0.3_eV_of_the_valence_band_top_percent": {"Fe 3d": 86, "O 2p": 12, "the rest": 1}, "shares_within_0.3_eV_of_the_conduction_band_bottom_percent": {"Fe 3d": 89, "O 2p": 5, "the rest": 6}, "shares_of_the_highest_filled_state_percent": {"Fe 3d": 86, "O 2p": 13, "the rest": 1}, "shares_of_the_lowest_empty_state_percent": {"O 2p": 2, "the rest": 98}, "other_spins_edge_below_the_valence_band_top_eV": 0.79, "other_spins_edge_above_the_conduction_band_bottom_eV": 0.05, "top_and_bottom_have_opposite_spins": true}, "ground_state": {"method": "r²SCAN+U", "program": "our DFT code", "energy_above_hull_meV_per_atom": 5, "magnetic_order": "ferromagnetic", "kind_of_order_is_decided_in_this_method": false}, "notes_on_the_results": {"notes": ["The remaining notes are on the crystal's structure and ground state.", "The lowest calculated mixture of competing phases rests on the fitted energy of Fe, with which that metal's compounds are usually off by 0.1 eV for each of its atoms, and seldom by over 0.3. Alloys and other metal-rich compounds of Fe are left out in r²SCAN+U, and one of them might lower the mixture.", "The magnetic order is undecided, since the lowest states are too close to rank with confidence. The spins lie 8.4 Å or more apart and hardly couple, so they would be paramagnetic at all but the lowest temperatures.", "The electrons with a U may settle in several states, and this is the lowest that a search found in this cell."]}, "run_times": {"this_property": ["Our DFT code, r²SCAN+U single point with density of states (64 atoms, 3×3×3 k-mesh, 7×7×7 k-mesh for the density of states, spin-polarised): 3.7 min on 16 vCPUs (Intel Xeon)."]}}